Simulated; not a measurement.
{"formula": "Na2SiN2", "space_group": "Ibam", "property": "orbital make-up of the electronic states", "method": {"name": "r²SCAN, with Löwdin's projections of the states", "program": "our DFT code", "known_error": "In our tests on 61 crystals, our DFT code and VASP agreed within 0.05 eV on a centre and 1 point on a share nine times in ten, but another choice of orbitals often changes a share by 10 to 60% of itself, and typically moves a centre by 0.1 eV, or by 0.3 for an early metal's d and 0.7 for a metal's p."}, "notes": ["Our DFT code projects the states on free atoms' orbitals, made orthogonal by Löwdin's method, and our own script averages over energy, so counts and shares are approximate.", "A shell's centre is the mean energy of the middle 80% of its filled states, over all its element's atoms, and its marks are the means around their 10% and 90% points. Its count includes its share of the bonds, so a formally empty shell has one too.", "What a shell has below the lowest energy that is counted, as in the 2s bands of N, O and F, is left out, so its count can be short.", "Energies are from the valence-band top, and states are counted down to −12 eV. A shell may have gaps between its marks, so its centre is a mean and needn't be a level. Weight in a distant band can pull a mark far out, and the centre too.", "The shares of the highest filled and the lowest empty state are means over any states that are degenerate with them. Those within 0.3 eV can differ, since a flatter band nearby can outweigh that state.", "The remaining notes are on the crystal's structure and ground state.", "The gap in r²SCAN is typically 20 to 30% too narrow, by our tests."], "caution": "Some of these results are doubtful; see the notes after them.", "values": {"filled_shells": {"Si 3p": {"electrons_per_atom": 1.1, "centre_eV": -4.28, "lower_mark_eV": -5.3, "upper_mark_eV": -2.3}, "N 2p": {"electrons_per_atom": 4.6, "centre_eV": -2.66, "lower_mark_eV": -5.5, "upper_mark_eV": -0.9}}, "shares_within_0.3_eV_of_the_valence_band_top_percent": {"N 2p": 97, "the rest": 3}, "shares_within_0.3_eV_of_the_conduction_band_bottom_percent": {"N 2p": 4, "the rest": 96}, "shares_of_the_highest_filled_state_percent": {"N 2p": 98, "the rest": 2}, "shares_of_the_lowest_empty_state_percent": {"N 2p": 1, "the rest": 99}}, "structure": {"cell": {"a": 5.472, "b": 9.411, "c": 4.811}, "sites": [["Na", "8j", 0.1161, 0.3433, 0], ["Si", "4a", 0, 0, 0.25], ["N", "8j", 0.1748, 0.0925, 0]], "relaxed_in": "r²SCAN", "starting_structure": "a calculated one, made by putting other elements into a structure from the Materials Project or the Crystallography Open Database and relaxing it with the learned potential PET-OMat"}, "ground_state": {"method": "r²SCAN", "program": "our DFT code", "energy_above_hull_meV_per_atom": 0, "magnetic_order": "none"}, "notes_on_the_results": {"notes": ["The rest of the states lies in shells that aren't named, such as most elements' outer s, or in no orbital, as between the atoms. At the conduction-band bottom it is so large that the named shells are a poor description. Most metals' empty p shells aren't projected on, so their neighbours' counts and shares take in part of that weight."]}, "run_times": {"this_property": ["Our DFT code, r²SCAN single point with density of states (10 atoms, 6×6×6 k-mesh, 13×13×13 k-mesh for the density of states): 16 s on 16 vCPUs (Intel Xeon)."]}}